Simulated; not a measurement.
{"formula": "TiTa5Sn2", "space_group": "P-4m2", "property": "plasma frequency and Fermi velocity", "method": {"name": "r²SCAN", "program": "The DFT code and BoltzTraP2 26.3.1", "known_error": "In our tests on 28 metals, its plasma frequencies missed the measured ones by 13% in the median and were mostly too high, most of all in the magnets Fe and FeSn, at 1.7 and 2.6 times the measured."}, "notes": ["BoltzTraP2 interpolated the bands from 1183 irreducible k-points. The sums over the Fermi surface are at 300 K, without spin–orbit coupling. The plasma frequency is Drude's, unscreened. All electrons are taken to have one mean free path λ, which isn't calculated. Correlations that make electrons heavier are left out.", "These are the figures of the magnetic order that is given, and can change much with that order."], "caution": "The crystal's structure or ground state is in some doubt; see the notes after the results.", "values": {"plasma_frequency_eV": 2.84, "rms_fermi_velocity_1e5_m_per_s": 2.29, "resistivity_times_mean_free_path_1e-16_ohm_m2": 15.8, "lowest_plasma_frequency_eV": 2.75, "highest_plasma_frequency_eV": 3.01, "resistivity_times_mean_free_path_along_best_axis_1e-16_ohm_m2": 14.4, "resistivity_times_mean_free_path_along_worst_axis_1e-16_ohm_m2": 16.5}, "structure": {"cell": {"a": 5.29, "c": 5.272}, "sites": [["Ti", "1a", 0, 0, 0], ["Ta", "1d", 0, 0, 0.5], ["Ta", "4k", 0.25, 0.5, 0.2591], ["Sn", "2g", 0, 0.5, 0.7588]], "relaxed_in": "r²SCAN", "starting_structure": "a calculated one from the Open Quantum Materials Database"}, "ground_state": {"method": "r²SCAN", "program": "dft", "energy_above_hull_meV_per_atom": 52, "magnetic_order": "antiferromagnetic"}, "notes_on_the_results": {"notes": ["The plasma frequency is 2.75 eV in the ab plane and 3.01 along c, with a root mean square of 2.84. On their own k-mesh, these sums have 1.09 states per eV and atom at the Fermi level.", "The resistivity times λ is 16.5 × 10⁻¹⁶ Ω m² in the ab plane and 14.4 along c, with a harmonic mean of 15.8.", "The remaining notes are on the crystal's structure and ground state.", "DFT often gives a metal weak moments that the real one lacks, so this one's may not be real."]}, "run_times": {"this_property": ["r²SCAN single point with band energies, 11 runs (16 atoms, 300 k-points, spin-polarised): from 31 s (bands at 75 k-points) to 2.7 min (bands at 320 k-points) on 16 vCPUs (AMD EPYC), summing to 22 min.", "BoltzTraP2, band interpolation and Boltzmann transport, 5 runs (16 atoms, 22 bands): from 8 s (180 irreducible k-points) to 27 s (1,183 irreducible k-points) on 4 vCPUs (AMD EPYC), summing to 62 s.", "Together these used 6.0 vCPU-hours."]}}